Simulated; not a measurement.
{"formula": "Sc2Ni3B6", "space_group": "Cmmm", "property": "electric field gradients and quadrupole couplings", "method": {"name": "r²SCAN", "program": "our DFT code", "known_error": "In our tests on 74 crystals, 83 quadrupole couplings of various elements lay typically 10% from the measured ones, and within 25% four times in five, though small ones can be far off."}, "notes": ["The gradients are for atoms at rest. Vzz is the tensor's principal value of largest size. A coupling is the size of eQVzz/h, for the isotope's tabulated quadrupole moment Q (Stone, IAEA, INDC(NDS)-0833, 2021). A site's number counts its element's sites in the structure's order."], "caution": "Some of these results are doubtful; see the notes after them.", "values": {"sites": {"Sc": {"Vzz_1e21_V_per_m2": -1.29, "asymmetry": 0.96, "isotope": "45Sc", "quadrupole_coupling_size_MHz": 6.85, "highest_NQR_line_MHz": 1.32}, "Ni1": {"Vzz_1e21_V_per_m2": -0.37, "asymmetry": 0.15, "isotope": "61Ni", "quadrupole_coupling_size_MHz": 1.43, "highest_NQR_line_MHz": 0.719}, "Ni2": {"Vzz_1e21_V_per_m2": -2.09, "asymmetry": 0.57, "isotope": "61Ni", "quadrupole_coupling_size_MHz": 8.18, "highest_NQR_line_MHz": 4.31}, "B1": {"Vzz_1e21_V_per_m2": -0.84, "asymmetry": 0.65, "Vzz_axis": "along a (towards a neighbouring B)", "isotope": "11B", "quadrupole_coupling_size_MHz": 0.829, "highest_NQR_line_MHz": 0.443}, "B2": {"Vzz_1e21_V_per_m2": -0.91, "asymmetry": 0.26, "Vzz_axis": "at 20° to its shortest bond (to B)", "isotope": "11B", "quadrupole_coupling_size_MHz": 0.888, "highest_NQR_line_MHz": 0.449}}}, "structure": {"cell": {"a": 7.477, "b": 8.464, "c": 3.331}, "sites": [["Sc", "4i", 0, 0.222, 0], ["Ni", "2c", 0.5, 0, 0.5], ["Ni", "4g", 0.2734, 0, 0], ["B", "4h", 0.1117, 0, 0.5], ["B", "8q", 0.2317, 0.3482, 0.5]], "relaxed_in": "r²SCAN", "starting_structure": "a calculated one, made by putting other elements into a structure from the Materials Project or the Crystallography Open Database and relaxing it with the learned potential PET-OMat"}, "ground_state": {"method": "r²SCAN", "program": "our DFT code", "energy_above_hull_meV_per_atom": 10, "magnetic_order": "none"}, "notes_on_the_results": {"notes": ["By Löwdin's projections, B1's p orbital along the axis of Vzz holds 0.94 electrons, and the two across it 0.90 each on average; B2's p orbital along the axis of Vzz holds 0.91 electrons, and the two across it 0.93 each on average. These counts move charge from anions to cations, so they compare only between sites with like neighbours, and to about 0.03 electron. In our tests an imbalance of under 0.2 electron followed the gradient poorly.", "The gradient at Ni1 and Ni2 is less sure than the known error says. In our repeats of gradients over 0.3 × 10²¹ V/m² that passed our other checks, our DFT code's and VASP's sizes differed by over a quarter at 17 of 48 sites of Ni and 12 of 44 of Ir, against 4% of all others.", "At Sc, Ni1 and Ni2, a coarser mesh of k-points may change the gradient by up to a quarter, or by 0.04 × 10²¹ V/m² where it is small.", "Where the asymmetry is near 1, Vzz's sign and axis say little."]}, "run_times": {"this_property": ["Our DFT code, r²SCAN single point with electric field gradients (11 atoms, 1,782 k-points): 13 s on 16 vCPUs (AMD EPYC).", "Our DFT code, r²SCAN single point with electric field gradients (11 atoms, 882 k-points): 21 s on 4 vCPUs (AMD EPYC).", "Our DFT code, r²SCAN single point (11 atoms, 882 k-points): 29 s on 4 vCPUs (AMD EPYC).", "Together these used 6.8 vCPU-minutes."]}}